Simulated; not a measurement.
{"formula": "Y8Pt3AsTe4", "space_group": "R-3m", "property": "plasma frequency and Fermi velocity", "method": {"name": "r²SCAN+rVV10", "program": "The DFT code and BoltzTraP2 26.3.1", "known_error": "In our tests on 28 metals, its plasma frequencies missed the measured ones by 13% in the median and were mostly too high, most of all in the magnets Fe and FeSn, at 1.7 and 2.6 times the measured."}, "notes": ["BoltzTraP2 interpolated the bands from 65 irreducible k-points. The sums over the Fermi surface are at 300 K, without spin–orbit coupling. The plasma frequency is Drude's, unscreened. All electrons are taken to have one mean free path λ, which isn't calculated. Correlations that make electrons heavier are left out."], "caution": "The crystal's structure or ground state is in some doubt; see the notes after the results.", "values": {"plasma_frequency_eV": 2.14, "rms_fermi_velocity_1e5_m_per_s": 2.49, "resistivity_times_mean_free_path_1e-16_ohm_m2": 30.0, "lowest_plasma_frequency_eV": 1.84, "highest_plasma_frequency_eV": 2.64, "resistivity_times_mean_free_path_along_best_axis_1e-16_ohm_m2": 23.1, "resistivity_times_mean_free_path_along_worst_axis_1e-16_ohm_m2": 35.2}, "structure": {"cell": {"a": 8.308, "c": 21.547}, "sites": [["Y", "6c", 0, 0, 0.2368], ["Y", "18h", 0.1636, 0.8364, 0.0945], ["Pt", "9d", 0.5, 0, 0.5], ["As", "3b", 0, 0, 0.5], ["Te", "3a", 0, 0, 0], ["Te", "9e", 0.5, 0, 0]], "relaxed_in": "r²SCAN+rVV10", "starting_structure": "a calculated one from the Alexandria database"}, "ground_state": {"method": "r²SCAN+rVV10", "program": "dft", "energy_above_hull_meV_per_atom": 78, "magnetic_order": "none"}, "notes_on_the_results": {"notes": ["The plasma frequency is 1.84 eV in the ab plane and 2.64 along c, with a root mean square of 2.14. On their own k-mesh, these sums have 0.76 states per eV and atom at the Fermi level.", "The resistivity times λ is 35.2 × 10⁻¹⁶ Ω m² in the ab plane and 23.1 along c, with a harmonic mean of 30.0.", "The remaining notes are on the crystal's structure and ground state.", "Spin–orbit coupling takes the ground state's density of states at the Fermi level from 0.74 to 0.59 per eV per atom. So large a change may come from a sharp peak, and is then unreliable."]}, "run_times": {"this_property": ["r²SCAN+rVV10 single point with band energies, 3 runs (16 atoms, 5×5×5 k-mesh): from 19 s (bands at 32 k-points) to 71 s (bands at 320 k-points) on 16 vCPUs (Intel Xeon), summing to 2.1 min.", "BoltzTraP2, band interpolation and Boltzmann transport, 2 runs (16 atoms, 8 bands): 3 s (32 irreducible k-points) and 3 s (65 irreducible k-points) on 4 vCPUs (AMD EPYC).", "Together these used 33 vCPU-minutes."]}}